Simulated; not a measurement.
{"formula": "V2O5", "space_group": "Pmmn", "property": "band gap", "method": {"name": "HSE06, without phonons or spin–orbit coupling, but for the values that name the coupling", "program": "dft", "known_error": "In our tests on 25 oxides of early transition metals to which it gave 2 to 4 eV, HSE06 missed the measured gap, mostly an edge of absorption, by 0.4 eV on average, and was usually too wide."}, "notes": ["HSE06's band edges were sought on its k-mesh, at points where the ground state's bands lie at or near their edges, and where its own levels pointed to a narrower gap. So a place that symmetry doesn't fix is usually taken from those bands, and is only rough.", "Coordinates of k are in the reciprocal axes of the conventional cell.", "The remaining notes are on the crystal's structure and ground state.", "A real form can lie above another if it is made at high pressure or temperature. DFT can also misrank two forms, as r²SCAN puts rutile above anatase, and hcp Co above bcc."], "values": {"band_gap_eV": 3.26, "gap_type": "indirect", "valence_top_at": "near k = (0.47, 0, 0.5)", "conduction_bottom_at": "Γ", "least_direct_gap_eV": 3.63, "least_direct_gap_at": "zone-boundary point k = (0, 0, 0.5)", "band_gap_with_spin_orbit_eV": 3.26}, "measured": ["The measured optical gap is 2.35 eV, at an unstated temperature, from Tauc plots of absorption spectra, on a single crystal, taken here to be of the form with space group Pmmn (quoted by Gorelov et al., arXiv:2204.13580, 2022).", "A measured optical gap includes the effect of vibrations, which usually narrow it, by as much as 1 eV in the widest gaps. The exciton's binding lowers it too, and only some calculations include that. It can lie above a calculated one where the gap is indirect or forbidden, or where it is read from a Tauc plot, which depends on the kind of transition that is assumed.", "Measured: band gap 2.17 eV (n-type, bulk oxide).", "Measured: optical gap 2.47 eV (orthorhombic alpha-V2O5, powder, UV-Vis absorption).", "Measured: optical gap 2.35 eV (layered bulk V2O5, optical measurement from earlier literature).", "Measured: smallest direct gap 2.3 eV (powder, diffuse reflectance)."], "structure": {"origin_choice": 2, "cell": {"a": 3.535, "b": 11.563, "c": 4.222}, "sites": [["V", "4e", 0.25, 0.1018, 0.1119], ["O", "2a", 0.25, 0.25, 0.0065], ["O", "4e", 0.25, 0.1032, 0.4853], ["O", "4e", 0.25, 0.5687, 0.9962]], "relaxed_in": "r²SCAN+rVV10", "starting_structure": "a measured one from the Crystallography Open Database"}, "ground_state": {"method": "r²SCAN+rVV10", "program": "dft", "energy_above_hull_meV_per_atom": 7, "band_gap_eV": 2.05, "magnetic_order": "none"}, "notes_on_the_results": {"notes": ["Spin–orbit coupling doesn't change the gap in r²SCAN on this structure, and so is taken not to change HSE06's.", "The remaining notes are on the crystal's structure and ground state.", "The crystal's relaxation began in space group Pmn2_1 with 14 atoms in the primitive cell, and ended within 0.03 Å of the higher symmetry of space group Pmmn.", "The crystal lies 7 meV per atom above another structure of this formula, one from our own calculations in space group P4/nmm."]}, "run_times": {"this_property": ["HSE06 single point with band energies (14 atoms, 64 k-points, bands at 3 k-points): 62 s on 16 vCPUs (Intel Xeon).", "r²SCAN single point, 2 runs (14 atoms): 6 s (48 k-points) and 13 s (224 k-points) on 4 vCPUs (AMD EPYC).", "r²SCAN single point with band energies (14 atoms, 48 k-points, bands at 97 k-points): 8 s on 16 vCPUs (AMD EPYC).", "r²SCAN single point with band energies, 2 runs (14 atoms, 48 k-points): 6 s (bands at 8 k-points) and 7 s (bands at 31 k-points) on 4 vCPUs (AMD EPYC).", "r²SCAN+SOC single point with band energies (14 atoms, 48 k-points, with a search for the band edges): 2.9 min on 16 vCPUs (Intel Xeon).", "Together these used 67 vCPU-minutes.", "Of these, the runs added for a study of the band edges with spin–orbit coupling used 51 vCPU-minutes."]}}